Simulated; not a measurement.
{"material": "amorphous Nb₀.₉Hf₀.₁O₂.₄₅ on monolayer WS₂", "family": "amorphous insulators on monolayer channels", "design": {"channel": "WS2", "host": "Nb", "guest": "Hf", "share": 0.1, "nitrogen": 0}, "what": "one periodic stack of amorphous Nb₀.₉Hf₀.₁O₂.₄₅ and monolayer WS₂, with two interfaces", "formula": "Hf3Nb28W12H8O80S24", "method": "A stack is periodic, with one perfect trigonal prismatic sheet of 12 formula units between the two faces of a film of the insulator. The film was melted and quenched alone by the learned potential PET-MAD, with every mass set to 25 u, and four hydrogens on each face, which extra anions balance (two H₂O in an oxide). Restraints kept it within 21 Å, the anions apart, and each hydrogen on an anion near its face. That potential, with D3's dispersion, laid the sheet on the film and set the stack's height. Then r²SCAN+rVV10 relaxed its atoms for up to about eight steps at Γ, and r²SCAN at one other k-point lined up the sheet and the film's middle by the potentials at their atoms. The insulator's edges are medians over 6 cells of the glass alone, which PET-MAD quenched and r²SCAN relaxed. They are from PBE0 with 1/ε∞ of exact exchange, in one snapshot of PET-MAD's zero-point and 300 K vibrations. The sheet is cut from the 2H crystal, as r²SCAN+rVV10 relaxes that. Its edges are the free sheet's in HSE06, each moved as spin–orbit coupling moves r²SCAN's. The code is our DFT code, but for the crystal, the spin–orbit shifts and the glass's ε∞, which are VASP's.", "check_against_measurements": {"summary": "This method failed its check, against 20 barriers for holes by photoemission on MoS₂ and WS₂ of one or more layers. A change of insulator was 1.31 eV off (root mean square), where 0.5 was allowed and predicting no change gives 1.28. The values were 1.0 eV off, and the worst, one each of TiO₂ and ZnO, 2.5 eV. Three changes of channel on silica were 0.95 eV off, against 0.57. Six conduction edges by internal photoemission were from 0.4 eV too low to 1.4 eV too high. These figures are from before hydrogen was tethered to the anions in the melt. The channel's gap, which the barrier for electrons subtracts, is unchecked, as are the density, the permittivity and the bonds.", "properties": {}}, "caveats": ["The barriers rest on the dipoles of the film's faces, which the potential and the assumed amount of hydrogen set, and the standard errors leave that out. The potential feels no long-range field, and nothing keeps a film unpolarised. So a stack's barriers are for the film's middle, between faces whose own can differ by 2 eV. An insulator that is grown on a sheet may meet it quite differently, and its screening of the sheet's gap isn't included.", "A stack has a gap if r²SCAN gives it over 0.3 eV at its one k-point. The others are averaged in, and the mean is unsound if they are the majority.", "By our own rule, a cell is partly crystallised if its cations' strongest Bragg peak is over half a perfect crystal's. Glassy ones have 0.15 to 0.4 of it, and some lie between.", "The hybrid's gaps of these glasses can miss those of real films by about 2 eV either way. Silica's is 9.9 eV against a measured 8.9 (Afanas'ev and Stesmans, 2000).", "The quick quench leaves defects in some films, such as molecules of water, or silicon with under four anions."], "this_stack": {"electron_barrier_ev": -0.174, "hole_barrier_ev": 3.437, "r2scan_gap_at_one_k_point_ev": 1.294}, "mean_of_all_stacks": {"electron_barrier_ev": 0.0, "hole_barrier_ev": 3.264, "percent_with_a_gap": 100.0}, "partly_crystallised": false, "strongest_bragg_peak_of_the_cations": 0.264, "closest_pair_across_without_hydrogen": {"atoms": "S–O", "angstrom": 2.99}, "hydrogens_on_no_anion": 0, "oxygens_with_two_or_more_hydrogens": 2, "quench_ps": 14.4, "structure_from_learned_potential": {"lattice_angstrom": [[10.97, 0.0, 0.0], [-5.485, 9.5, 0.0], [0.0, 0.0, 25.306]], "sites_fractional": [["W", 0.1719, 0.685, 0.0632], ["S", 0.8381, 0.351, 0.0015], ["S", 0.8387, 0.354, 0.1238], ["W", 0.3381, 0.0184, 0.0641], ["S", 0.0056, 0.6861, 0.0016], ["S", 0.005, 0.684, 0.125], ["W", 0.172, 0.1846, 0.0644], ["S", 0.8384, 0.852, 0.0023], ["S", 0.8375, 0.851, 0.126], ["W", 0.3382, 0.518, 0.0633], ["S", 0.0036, 0.1839, 0.0036], ["S", 0.0041, 0.1861, 0.1255], ["W", 0.5047, 0.8513, 0.0635], ["S", 0.1715, 0.5179, 0.0015], ["S", 0.1723, 0.5194, 0.1248], ["W", 0.5044, 0.3511, 0.0638], ["S", 0.1713, 0.0186, 0.0025], ["S", 0.1712, 0.0181, 0.1261], ["W", 0.6713, 0.6846, 0.0636], ["S", 0.3371, 0.35, 0.002], ["S", 0.3381, 0.3521, 0.1257], ["W", 0.8365, 0.0166, 0.0644], ["S", 0.5051, 0.6849, 0.0015], ["S", 0.5046, 0.6848, 0.1253], ["W", 0.6711, 0.1848, 0.0636], ["S", 0.3384, 0.8523, 0.0019], ["S", 0.338, 0.851, 0.1253], ["W", 0.8382, 0.519, 0.0628], ["S", 0.5044, 0.1845, 0.0021], ["S", 0.5056, 0.1853, 0.1257], ["W", 0.0046, 0.8516, 0.064], ["S", 0.6703, 0.5178, 0.0016], ["S", 0.672, 0.5179, 0.1251], ["W", 0.0054, 0.3533, 0.0635], ["S", 0.672, 0.0183, 0.0022], ["S", 0.6706, 0.0185, 0.1255], ["O", 0.5611, 0.7549, 0.8515], ["O", 0.7704, 0.2268, 0.2231], ["O", 0.2118, 0.4168, 0.4835], ["O", 0.6759, 0.1031, 0.5728], ["O", 0.2256, 0.61, 0.2918], ["Nb", 0.989, 0.3793, 0.4381], ["Nb", 0.0503, 0.8808, 0.3416], ["O", 0.2188, 0.2357, 0.6578], ["O", 0.7296, 0.4114, 0.705], ["O", 0.373, 0.2121, 0.5332], ["O", 0.8673, 0.7325, 0.3299], ["O", 0.1199, 0.0741, 0.509], ["Nb", 0.0746, 0.7641, 0.4596], ["O", 0.8915, 0.0646, 0.5725], ["O", 0.2093, 0.9895, 0.6162], ["O", 0.3083, 0.6631, 0.5591], ["Nb", 0.8231, 0.3175, 0.6955], ["Nb", 0.666, 0.6298, 0.3504], ["Nb", 0.6195, 0.31, 0.4077], ["O", 0.4785, 0.8283, 0.4744], ["O", 0.0626, 0.9618, 0.7023], ["O", 0.3913, 0.893, 0.3521], ["O", 0.6178, 0.6792, 0.6428], ["O", 0.7369, 0.9602, 0.2734], ["O", 0.9625, 0.1847, 0.6995], ["O", 0.6763, 0.126, 0.6791], ["O", 0.166, 0.7563, 0.7008], ["O", 0.2557, 0.9167, 0.4724], ["O", 0.4858, 0.5986, 0.4789], ["Nb", 0.4064, 0.4055, 0.7577], ["O", 0.626, 0.1738, 0.3375], ["O", 0.1401, 0.1897, 0.896], ["Hf", 0.3824, 0.3817, 0.4955], ["O", 0.369, 0.1998, 0.2891], ["O", 0.2938, 0.8644, 0.7993], ["Nb", 0.5779, 0.7742, 0.7776], ["O", 0.5082, 0.0319, 0.2568], ["Nb", 0.3232, 0.2787, 0.3475], ["O", 0.1226, 0.0782, 0.3588], ["O", 0.9229, 0.3381, 0.5118], ["Nb", 0.8928, 0.2424, 0.5734], ["O", 0.5756, 0.588, 0.7518], ["O", 0.4841, 0.3981, 0.6796], ["O", 0.0776, 0.4767, 0.3707], ["O", 0.2221, 0.3698, 0.7484], ["O", 0.3418, 0.6448, 0.3993], ["O", 0.5571, 0.3888, 0.4568], ["Nb", 0.5197, 0.0311, 0.6342], ["O", 0.7317, 0.9865, 0.4823], ["O", 0.005, 0.6595, 0.6072], ["Nb", 0.141, 0.3626, 0.6732], ["O", 0.0766, 0.338, 0.6025], ["O", 0.7215, 0.527, 0.6003], ["O", 0.0615, 0.8256, 0.5308], ["O", 0.46, 0.8452, 0.6478], ["O", 0.7879, 0.9401, 0.6685], ["Nb", 0.718, 0.1251, 0.2805], ["O", 0.6902, 0.4602, 0.3596], ["O", 0.8186, 0.3505, 0.4189], ["O", 0.0346, 0.104, 0.7906], ["Nb", 0.3412, 0.1648, 0.6721], ["Nb", 0.0841, 0.4003, 0.3], ["O", 0.0046, 0.8805, 0.4232], ["O", 0.5846, 0.1439, 0.4609], ["O", 0.1989, 0.3223, 0.3049], ["O", 0.8414, 0.3405, 0.6205], ["Nb", 0.2508, 0.0216, 0.5416], ["Nb", 0.7756, 0.8841, 0.6005], ["Nb", 0.9334, 0.0115, 0.7271], ["O", 0.6927, 0.7535, 0.4089], ["O", 0.4149, 0.4852, 0.5696], ["O", 0.4188, 0.9824, 0.557], ["Hf", 0.3051, 0.624, 0.4814], ["Nb", 0.2523, 0.7018, 0.3555], ["Nb", 0.6499, 0.7875, 0.4784], ["O", 0.1048, 0.7473, 0.379], ["O", 0.272, 0.2625, 0.4261], ["Nb", 0.4211, 0.0596, 0.3131], ["O", 0.0314, 0.4096, 0.2303], ["O", 0.78, 0.8714, 0.767], ["O", 0.0411, 0.3475, 0.8363], ["O", 0.1143, 0.6043, 0.4621], ["O", 0.4308, 0.1821, 0.3803], ["O", 0.0232, 0.4358, 0.7005], ["O", 0.9078, 0.8231, 0.6084], ["O", 0.8629, 0.6799, 0.6963], ["Nb", 0.8768, 0.6644, 0.5562], ["O", 0.3857, 0.6799, 0.7539], ["Nb", 0.3521, 0.8388, 0.7403], ["O", 0.3702, 0.2178, 0.7471], ["Nb", 0.427, 0.6385, 0.6039], ["O", 0.8082, 0.2488, 0.7775], ["O", 0.485, 0.1975, 0.6268], ["Nb", 0.6691, 0.5485, 0.669], ["O", 0.4602, 0.4604, 0.3565], ["Hf", 0.0768, 0.0992, 0.4374], ["Nb", 0.1454, 0.27, 0.8296], ["Nb", 0.5698, 0.0127, 0.5063], ["O", 0.9052, 0.2426, 0.3135], ["O", 0.307, 0.5387, 0.6616], ["O", 0.2048, 0.9224, 0.3004], ["O", 0.8868, 0.6067, 0.4878], ["O", 0.9833, 0.9568, 0.2703], ["O", 0.6135, 0.689, 0.2959], ["O", 0.3612, 0.3846, 0.8294], ["Nb", 0.0398, 0.7874, 0.6646], ["O", 0.5942, 0.811, 0.5635], ["O", 0.3899, 0.0127, 0.696], ["O", 0.7744, 0.762, 0.5235], ["O", 0.5643, 0.9328, 0.7624], ["O", 0.9771, 0.2077, 0.4259], ["H", 0.9312, 0.3451, 0.2196], ["H", 0.0553, 0.0519, 0.262], ["H", 0.8924, 0.9564, 0.2713], ["H", 0.6752, 0.8581, 0.2805], ["H", 0.8917, 0.2832, 0.8016], ["H", 0.7352, 0.1533, 0.7856], ["H", 0.4776, 0.7369, 0.8704], ["H", 0.0887, 0.1826, 0.928]]}, "structure_after_r2scan": {"lattice_angstrom": [[10.97, 0.0, 0.0], [-5.485, 9.5, 0.0], [0.0, 0.0, 25.306]], "sites_fractional": [["W", 0.1672, 0.7218, 0.0626], ["S", 0.8338, 0.3886, 0.0007], ["S", 0.8344, 0.3897, 0.1242], ["W", 0.3343, 0.0551, 0.0633], ["S", 0.0005, 0.7223, 0.0008], ["S", 0.0006, 0.7214, 0.125], ["W", 0.1675, 0.2217, 0.0632], ["S", 0.834, 0.888, 0.0009], ["S", 0.8332, 0.8882, 0.1251], ["W", 0.3338, 0.5549, 0.0627], ["S", 0.0005, 0.2212, 0.001], ["S", 0.9996, 0.221, 0.1247], ["W", 0.5, 0.888, 0.0624], ["S", 0.1674, 0.5552, 0.0005], ["S", 0.1675, 0.5555, 0.1245], ["W", 0.5006, 0.3882, 0.0632], ["S", 0.1673, 0.0543, 0.0016], ["S", 0.1672, 0.0549, 0.1254], ["W", 0.6671, 0.7216, 0.0628], ["S", 0.3342, 0.3881, 0.0011], ["S", 0.3338, 0.3887, 0.1252], ["W", 0.8331, 0.0542, 0.0628], ["S", 0.5004, 0.7213, 0.0005], ["S", 0.5002, 0.7218, 0.1247], ["W", 0.6674, 0.2217, 0.0628], ["S", 0.3336, 0.8888, 0.0007], ["S", 0.3339, 0.8877, 0.1249], ["W", 0.834, 0.5555, 0.0626], ["S", 0.5004, 0.2216, 0.0011], ["S", 0.5014, 0.2218, 0.1253], ["W", 0.0002, 0.8881, 0.0632], ["S", 0.6666, 0.5547, 0.0009], ["S", 0.6676, 0.5554, 0.1249], ["W", 0.0008, 0.3888, 0.0626], ["S", 0.6671, 0.055, 0.0006], ["S", 0.6657, 0.0535, 0.1243], ["O", 0.5836, 0.7592, 0.8534], ["O", 0.7738, 0.2244, 0.2242], ["O", 0.1976, 0.3931, 0.4803], ["O", 0.6728, 0.0854, 0.5756], ["O", 0.2306, 0.5983, 0.2945], ["Nb", 0.9905, 0.3593, 0.438], ["Nb", 0.0484, 0.8612, 0.3403], ["O", 0.2142, 0.2195, 0.6632], ["O", 0.7367, 0.4074, 0.7075], ["O", 0.3727, 0.1879, 0.531], ["O", 0.8635, 0.7145, 0.3325], ["O", 0.1256, 0.0697, 0.5059], ["Nb", 0.0629, 0.7414, 0.4605], ["O", 0.8911, 0.0502, 0.5755], ["O", 0.1982, 0.9524, 0.6133], ["O", 0.3053, 0.6296, 0.5632], ["Nb", 0.8259, 0.3088, 0.6957], ["Nb", 0.6608, 0.6098, 0.35], ["Nb", 0.6209, 0.29, 0.406], ["O", 0.4711, 0.8074, 0.4782], ["O", 0.0656, 0.9553, 0.7018], ["O", 0.3911, 0.8773, 0.3545], ["O", 0.6199, 0.6633, 0.6396], ["O", 0.7476, 0.9536, 0.2686], ["O", 0.9565, 0.1789, 0.6923], ["O", 0.6736, 0.1235, 0.6811], ["O", 0.1768, 0.7522, 0.6997], ["O", 0.2495, 0.8863, 0.4757], ["O", 0.4744, 0.5735, 0.482], ["Nb", 0.4044, 0.4531, 0.7492], ["O", 0.628, 0.1575, 0.3384], ["O", 0.1783, 0.2035, 0.889], ["Hf", 0.3742, 0.3511, 0.4917], ["O", 0.3633, 0.1739, 0.2868], ["O", 0.2918, 0.842, 0.7997], ["Nb", 0.5986, 0.7857, 0.7805], ["O", 0.513, 0.0142, 0.2583], ["Nb", 0.3195, 0.2574, 0.3435], ["O", 0.1188, 0.0585, 0.3564], ["O", 0.9152, 0.3094, 0.5111], ["Nb", 0.894, 0.2265, 0.5748], ["O", 0.6018, 0.6127, 0.7452], ["O", 0.4939, 0.395, 0.6871], ["O", 0.077, 0.4582, 0.3712], ["O", 0.2016, 0.3746, 0.7472], ["O", 0.3403, 0.6293, 0.4025], ["O", 0.5501, 0.3651, 0.4547], ["Nb", 0.5173, 0.0371, 0.634], ["O", 0.7266, 0.9629, 0.4853], ["O", 0.0104, 0.6537, 0.6066], ["Nb", 0.1365, 0.3527, 0.6717], ["O", 0.0836, 0.3345, 0.5993], ["O", 0.7288, 0.5182, 0.6066], ["O", 0.0452, 0.8172, 0.5278], ["O", 0.4503, 0.8566, 0.6547], ["O", 0.7801, 0.9249, 0.6716], ["Nb", 0.7235, 0.1158, 0.2795], ["O", 0.6892, 0.4402, 0.3593], ["O", 0.8185, 0.3353, 0.4203], ["O", 0.0461, 0.1188, 0.7852], ["Nb", 0.3524, 0.1795, 0.6875], ["Nb", 0.0864, 0.3882, 0.299], ["O", 0.0033, 0.8642, 0.4223], ["O", 0.582, 0.1218, 0.4612], ["O", 0.1987, 0.306, 0.3024], ["O", 0.841, 0.3272, 0.6202], ["Nb", 0.2438, 0.9984, 0.5402], ["Nb", 0.7674, 0.8678, 0.604], ["Nb", 0.944, 0.0142, 0.7268], ["O", 0.6805, 0.7288, 0.4104], ["O", 0.411, 0.4451, 0.569], ["O", 0.4187, 0.9727, 0.558], ["Hf", 0.2956, 0.6018, 0.4846], ["Nb", 0.251, 0.6856, 0.3583], ["Nb", 0.6396, 0.7635, 0.4795], ["O", 0.1001, 0.7282, 0.3809], ["O", 0.2683, 0.2448, 0.4217], ["Nb", 0.4223, 0.0402, 0.3135], ["O", 0.0312, 0.4062, 0.2316], ["O", 0.7984, 0.8821, 0.7708], ["O", 0.0468, 0.3452, 0.8409], ["O", 0.108, 0.5843, 0.4631], ["O", 0.428, 0.1621, 0.3783], ["O", 0.0261, 0.4347, 0.6956], ["O", 0.9027, 0.8109, 0.6087], ["O", 0.8753, 0.6797, 0.6974], ["Nb", 0.8704, 0.6488, 0.5591], ["O", 0.4069, 0.6758, 0.753], ["Nb", 0.3622, 0.8383, 0.7404], ["O", 0.3565, 0.2502, 0.7566], ["Nb", 0.4331, 0.6006, 0.6018], ["O", 0.8156, 0.2384, 0.7773], ["O", 0.4745, 0.1895, 0.6312], ["Nb", 0.6887, 0.5525, 0.6777], ["O", 0.4591, 0.4392, 0.3527], ["Hf", 0.0725, 0.0816, 0.4347], ["Nb", 0.1638, 0.2878, 0.8261], ["Nb", 0.5672, 0.9939, 0.5083], ["O", 0.9081, 0.2316, 0.313], ["O", 0.3301, 0.5149, 0.6661], ["O", 0.2038, 0.8981, 0.3008], ["O", 0.8827, 0.5865, 0.4908], ["O", 0.9833, 0.9283, 0.2669], ["O", 0.6154, 0.674, 0.2957], ["O", 0.3743, 0.4404, 0.8212], ["Nb", 0.0604, 0.791, 0.6615], ["O", 0.5846, 0.7919, 0.5667], ["O", 0.3863, 0.0217, 0.7069], ["O", 0.758, 0.7332, 0.5253], ["O", 0.5708, 0.9355, 0.7656], ["O", 0.9675, 0.1836, 0.4232], ["H", 0.9291, 0.3427, 0.2216], ["H", 0.0593, 0.0116, 0.2507], ["H", 0.8979, 0.9384, 0.2662], ["H", 0.6812, 0.8534, 0.2752], ["H", 0.8925, 0.2756, 0.8042], ["H", 0.7388, 0.1449, 0.7863], ["H", 0.5069, 0.7256, 0.8784], ["H", 0.1299, 0.1939, 0.922]]}, "definitions": "The barrier for holes is the channel's valence edge less the insulator's, and that for electrons is the insulator's conduction edge less the channel's. By our own rule, the glass's valence edge passes over one filled level for every 20 anions, which in oxides usually puts it 0.2 to 0.7 eV under the highest, and with nitrogen can put it further. Its conduction edge passes over up to as many empty levels that are spread over fewer than ten atoms.", "run_times": ["r²SCAN and HSE06 on the channel in our DFT code, 2 runs (3 to 12 atoms): 22 to 28 s each on 16 vCPUs (AMD EPYC, Intel Xeon).", "melt, quench and vibrations of the glass with PET-MAD, 6 runs (100 atoms): 1,700 to 2,120 s each on 4 vCPUs (AMD EPYC).", "r²SCAN relaxation of the glass in our DFT code, 6 runs (100 atoms): 446 to 1,122 s each on 16 vCPUs (AMD EPYC, Intel Xeon).", "levels of the glass in our DFT code, once with HSE06 and twice with dielectric-dependent PBE0, 6 runs (100 atoms): 338 to 763 s each on 16 vCPUs (AMD EPYC, Intel Xeon).", "melt and quench of the film with PET-MAD, 16 runs (119 atoms): 1,902 to 2,332 s each on 4 vCPUs (AMD EPYC).", "relaxation of the sheet on the film with PET-MAD and D3, 16 runs (155 atoms): 352 to 698 s each on 4 vCPUs (AMD EPYC).", "r²SCAN+rVV10 relaxation of the stack in our DFT code, 16 runs (155 atoms): 66 to 136 s each on 16 vCPUs (AMD EPYC)."]}